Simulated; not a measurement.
{"formula": "NaLi6TaO6", "space_group": "R-3m", "property": "Bader charges", "method": {"name": "r²SCAN, with Bader's analysis of the density", "program": "our DFT code", "known_error": "In our tests on over 100 crystals, our DFT code's and VASP's mean charges of an element differed by 0.01 e in the median, and by about 0.3 e at most, in perchlorates, where our DFT code's match a calculation with all the electrons."}, "notes": ["A Bader charge is not an oxidation state: in a salt it's usually smaller, and in an alloy it also counts how the atoms share the space.", "Our own script averages the atoms' charges, and gives any maximum of the density on a bond between two like atoms of a non-metal or metalloid to those atoms.", "The values leave out spin–orbit coupling.", "The remaining notes are on the crystal's structure and ground state.", "In a wide-gap oxide of Ti, V, Nb, Ta, Mo or W, the gap in r²SCAN is typically 0 to 15% below the measured edge of absorption, by our tests."], "structure": {"cell": {"a": 8.136, "c": 7.129}, "sites": [["Na", "3a", 0, 0, 0], ["Li", "18g", 0.3452, 0, 0.5], ["Ta", "3b", 0, 0, 0.5], ["O", "18h", 0.1192, 0.8808, 0.6541]], "relaxed_in": "r²SCAN", "starting_structure": "a calculated one, made by putting other elements into a structure from the Materials Project or the Crystallography Open Database and relaxing it with the learned potential PET-OMat"}, "values": {"mean_charges_e": {"Na": 0.89, "Li": 0.88, "Ta": 3.0, "O": -1.53}, "mean_basin_volumes_Å3": {"Na": 9.9, "Li": 2.8, "Ta": 9.0, "O": 16.7}}, "ground_state": {"method": "r²SCAN", "program": "our DFT code", "energy_above_hull_meV_per_atom": 19, "magnetic_order": "none"}, "run_times": {"this_property": ["Our DFT code, r²SCAN single point with Bader charges (14 atoms, 7×7×7 k-mesh): 24 s on 4 vCPUs (Intel Xeon)."]}}